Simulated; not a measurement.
{"formula": "Si3P4", "space_group": "P-43m", "property": "elastic stiffness", "method": {"name": "r²SCAN, from the stresses under strains of about 1% with the atoms relaxed, at 0 K", "program": "dft", "known_error": "In our tests of r²SCAN on semiconductors and insulators without moments, the bulk modulus was typically 6% from the measured one (167 crystals), and the shear modulus 4%, mostly too high (57)."}, "notes": ["The constants are the independent ones, in Voigt's notation.", "The first three moduli are a polycrystal's, as Hill's means of Reuss's and Voigt's bounds, and they give the sound speeds and the Debye temperature. The hydrostatic bulk modulus is a single crystal's, in the limit of zero pressure. The minimum conductivity is Cahill's estimate of what vibrations alone would carry in the same solid fully disordered, at high temperature, and isn't the crystal's.", "An elastically stable crystal can still have unstable vibrations."], "values": {"bulk_modulus_GPa": 78.4, "shear_modulus_GPa": 61.6, "young_modulus_GPa": 146, "poisson_ratio": 0.19, "elastically_stable": true, "elastic_constants_GPa": {"C11": 137, "C12": 48.8, "C44": 76.9}, "density_g_per_cm3": 2.63, "hydrostatic_bulk_modulus_GPa": 78.4, "bulk_modulus_bounds_GPa": [78.4, 78.4], "shear_modulus_bounds_GPa": [59.4, 63.9], "universal_anisotropy_index": 0.38, "bulk_over_shear_modulus": 1.27, "young_moduli_along_x_y_z_GPa": [112, 112, 112], "linear_compressibilities_along_x_y_z_per_TPa": [4.26, 4.26, 4.26], "longitudinal_sound_speed_km_per_s": 7.81, "transverse_sound_speed_km_per_s": 4.84, "mean_sound_speed_km_per_s": 5.33, "debye_temperature_K": 598, "minimum_lattice_thermal_conductivity_W_per_m_K": 1.4}, "structure": {"cell": {"a": 5.083}, "sites": [["Si", "3c", 0, 0.5, 0.5], ["P", "4e", 0.2274, 0.2274, 0.2274]], "relaxed_in": "r²SCAN", "starting_structure": "a calculated one from the Alexandria database"}, "ground_state": {"method": "r²SCAN", "program": "dft", "energy_above_hull_meV_per_atom": 31, "magnetic_order": "none"}, "notes_on_the_results": {"notes": ["The remaining notes are on the crystal's structure and ground state.", "At its size, the gap in r²SCAN is typically 20 to 40% too narrow, by our tests, and can be under half the real one."]}, "run_times": {"this_property": ["r²SCAN relaxation in a fixed cell for the elastic constants, 2 runs (7 atoms, 500 k-points, 4 steps): 14 to 15 s each on 4 vCPUs."]}}